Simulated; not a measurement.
{"formula": "AgZrVO5", "space_group": "C2/c", "property": "band gap", "method": {"name": "HSE06, without phonons or spin–orbit coupling, but for the values that name the coupling", "program": "dft", "known_error": "In our tests on 25 oxides of early transition metals to which it gave 2 to 4 eV, HSE06 missed the measured gap, mostly an edge of absorption, by 0.4 eV on average, and was usually too wide."}, "notes": ["Coordinates of k are in the reciprocal axes of the conventional cell."], "structure": {"cell": {"a": 7.407, "b": 8.914, "c": 7.714, "beta": 114.99}, "sites": [["Ag", "4e", 0, 0.3217, 0.25], ["Zr", "4a", 0, 0, 0], ["V", "4e", 0, 0.6652, 0.25], ["O", "4e", 0, 0.0725, 0.25], ["O", "8f", 0.0757, 0.2216, 0.6152], ["O", "8f", 0.1931, 0.4466, 0.8966]], "relaxed_in": "r²SCAN", "starting_structure": "a calculated one from the Alexandria database"}, "values": {"band_gap_eV": 3.46, "gap_type": "indirect", "valence_top_at": "zone-boundary point k = (0.5, 0.5, −0.5)", "conduction_bottom_at": "zone-boundary point k = (0, 1, 0)", "least_direct_gap_eV": 3.56, "least_direct_gap_at": "Γ", "band_gap_with_spin_orbit_eV": 3.42}, "ground_state": {"method": "r²SCAN", "program": "dft", "energy_above_hull_meV_per_atom": 37, "band_gap_eV": 2.27, "magnetic_order": "none"}, "notes_on_the_results": {"notes": ["The gap with spin–orbit coupling is HSE06's, less the 0.04 eV that the coupling takes from the gap in r²SCAN on this structure."]}, "run_times": {"this_property": ["HSE06 single point with band energies (16 atoms, 45 k-points, bands at 7 k-points): 39 s on 16 vCPUs (AMD EPYC).", "r²SCAN+SOC single point with band energies (16 atoms, 45 k-points, with a search for the band edges over many further k-points): 16 s on 16 vCPUs (AMD EPYC).", "Together these used 15 vCPU-minutes.", "Of these, the runs added for a study of the band edges with spin–orbit coupling (methods run: r²SCAN+SOC) used 4.3 vCPU-minutes.", "A calculation may also rest on runs that weren't added for it."]}}